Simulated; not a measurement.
{"formula": "KEuSiS4", "space_group": "P2_1", "property": "a calculation that gave no result", "of": "relaxed structure and ground state", "method": {"name": "r²SCAN", "program": "ABINIT 10.8.3", "in_general": "The crystal is relaxed with density functional theory in ABINIT, a plane-wave PAW code, using r²SCAN, a meta-GGA functional, with spin. DFT starts from a learned potential's guess (PET-MAD or PET-OMat) where that lies near the starting structure, and from the starting structure too where the guess goes far. A few collinear magnetic orders are tried wherever a moment survives, and the relaxation keeps the starting symmetry unless such an order lowers it. All this is at 0 K, for perfectly ordered crystals, without zero-point energy, spin–orbit coupling, a Hubbard U or long-range dispersion forces. ABINIT's PAW files are the JTH set, which was made with PBE."}, "notes": ["Its times may leave out other runs that it had begun."], "structure": {"relaxed_in": null, "starting_structure": "a measured one from the Crystallography Open Database", "before_relaxation": {"space_group": "P2_1", "cell": {"a": 6.426, "b": 6.582, "c": 8.566, "beta": 107.83}, "sites": [["K", "2a", 0.2251, 0, 0.434], ["Eu", "2a", 0.2701, 0.02, 0.9493], ["Si", "2a", 0.2835, 0.4871, 0.18], ["S", "2a", 0.0858, 0.441, 0.9343], ["S", "2a", 0.0884, 0.4863, 0.3355], ["S", "2a", 0.4795, 0.751, 0.7733], ["S", "2a", 0.4811, 0.7504, 0.2095]]}}, "notes_on_the_results": {"notes": ["It was stopped before it finished."]}, "run_times": {"this_calculation": ["ABINIT, r²SCAN single point (14 atoms, 18 k-points, spin-polarised, light settings): 36 min on 16 vCPUs (AMD EPYC).", "The learned potential PET-OMat, finite-difference Hessian to precondition DFT's relaxation (14 atoms): 12 s on 4 vCPUs (Intel Xeon).", "ABINIT, r²SCAN relaxation, unfinished (14 atoms, 60 k-points, spin-polarised): 8.0 h on 16 vCPUs (Intel Xeon).", "Together these used 138 vCPU-hours."]}}